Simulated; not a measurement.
{"material": "amorphous SiO₂/largely crystalline HfO₂ with an oxide layer of 50% Gd and 50% Ti", "family": "dipole layers between amorphous silica and largely crystalline hafnia", "design": {"dopant": "Gd", "codopant": "Ti", "share": 50}, "added_cations_1e14_per_cm2": {"Gd": 3.63, "Ti": 3.63}, "method": "Learned potentials made this structure. NEP89 quenched the two films, and PET-MAD relaxed them, and then, with every mass set to 25 u, melted the middle of the stack at 5000 K, held it at 3200 K for 4.5 ps, cooled it to 1400 K in 9 ps and then to 100 K, and relaxed it. r²SCAN in VASP at 420 eV (PAW, Γ point, dipole correction) then relaxed it for up to 12 steps, towards 0.12 eV/Å. Atoms tagged 0 stayed where the potentials put them, and those tagged 2 moved as one body. A threshold shift is the vacuum step of a blank, which is the same stack with a layer of HfO₂, less this stack's. The learned potential is poor for open 4f shells, so it melted Y in place of Gd, and only the DFT relaxation tells the two apart. There Gd is trivalent, with its 4f electrons held in the core, so their levels are left out of the gap. Our DFT code has no PAW file of Eu, Gd or Yb with 4f in the core, so VASP calculated these cells. The undoped ones are our DFT code's.", "check_against_measurements": "This method missed its check: for six elements, differences between mean shifts were 0.32 V off, where 0.25 was allowed and predicting no change gives 0.44. That supports a large change's direction, and not its size. The other quantities are unchecked. Measured with Gd alone, in other stacks: about −0.35 V from a cap of unknown dose, though +0.11 V without the gate's silicon overlayer (Caraveo-Frescas et al., Applied Physics Letters, 2012). Measured with Ti alone, in other stacks: about +0.25 V for 1 nm of its oxide (Maeng et al., Applied Physics Letters 96, 082905, 2010).", "limits": "There is no silicon channel, gate metal or fixed charge, and the layer was put at the interface by hand. The potentials have no explicit long-range electrostatics. PET-MAD's energies favour large dipoles more than r²SCAN's do, so it probably exaggerates differences between layers. The slab's free faces can set its gap. The melt's height is fixed by an assumed volume for each oxide, which the added thickness mostly repeats.", "note": "This is one small glass. Its step scatters from glass to glass by 0.6 to 1.2 V, depending on the layer, so only the mean of many is a prediction. A state's shares are of its weight inside VASP's PAW spheres, and another division would give other shares.", "zero_of_the_shifts": "The blank only adds HfO₂ to HfO₂, which should shift nothing, yet its vacuum step lies 0.26 ± 0.05 V from that of the stack with no layer, for an unknown cause. So the zero of these shifts is unsure by about that much, and those from the blank were mostly more negative than the measured ones.", "threshold_shift_of_all_cells_V": {"mean": -0.309, "standard_error": 0.072, "cells": 126, "mean_from_the_stack_with_no_layer": -0.04}, "left_out_of_the_mean_because": "the gap was under 0.2 eV", "r2SCAN": {"vacuum_step_hafnia_less_silica_eV": -4.31, "slab_gap_eV": 0.012, "highest_filled_state_shares": {"O": 0.99, "Si": 0.01, "Hf": 0.0, "Gd": 0.0, "Ti": 0.0}, "lowest_empty_state_shares": {"O": 0.07, "Si": 0.0, "Hf": 0.04, "Gd": 0.01, "Ti": 0.88}, "threshold_shift_V": 2.692, "largest_force_left_eV_per_angstrom": 0.344, "dopants": {"Gd": {"effective_coordination_number": 5.41, "oxygen_bond_angstrom": 2.285, "share_of_its_oxygens_on_Si": 0.47, "share_of_its_oxygens_on_Hf": 0.32}, "Ti": {"effective_coordination_number": 4.02, "oxygen_bond_angstrom": 1.86, "share_of_its_oxygens_on_Si": 0.35, "share_of_its_oxygens_on_Hf": 0.47}}, "Si_O_Si_bridges": 41, "oxygens_on_one_Si": 14, "O_O_bonds": 0}, "structure_from_the_learned_potentials": {"cell_angstrom": [10.5, 10.5, 30.0], "elements": "O O O O O O Si Si O Si Si O Si Si O O O Si O O O O O Si O Si O O O O O O Si O O Si Si Si O Si O O O O Si O O O Si O O Si Si Si O Si O O O Si O Si O O O Si O O O Si O O O Hf O Hf O O Hf O O O O O Hf Hf O O O O O O Hf O Hf O O O O Hf O O O O O O Hf Hf Hf Hf O O Hf O O O Hf Hf O O O Hf O O O Hf Hf Hf O Hf O O O Hf Hf O O Hf O O O O O Hf Gd O O O Ti O O O O O Ti O Ti Gd O Gd O O O O Ti Gd", "tags": "0100101101011100000011111000011001011101100101010000111000100011111111112112211222121222121121121111222111121211222221222121222221211211121121111111111111111111111111", "positions_angstrom": [[6.141, 8.973, 7.784], [1.374, 6.362, 12.42], [9.391, 1.949, 9.544], [10.166, 5.298, 6.738], [0.877, 7.672, 10.297], [6.963, 2.756, 8.897], [8.286, 3.218, 9.701], [9.816, 9.606, 15.754], [1.742, 6.793, 5.966], [4.472, 10.376, 10.806], [8.683, 5.002, 7.344], [9.015, 0.236, 11.681], [8.086, 6.578, 12.837], [6.46, 4.016, 12.104], [5.403, 3.307, 6.939], [3.148, 7.397, 8.143], [1.824, 9.548, 8.467], [3.17, 6.574, 6.738], [3.683, 3.306, 8.917], [4.172, 9.455, 9.533], [4.891, 1.351, 10.315], [0.858, 0.948, 12.457], [9.37, 6.603, 11.822], [4.103, 2.781, 10.379], [3.565, 8.104, 16.708], [0.199, 6.823, 6.488], [8.494, 9.266, 7.06], [4.538, 7.1, 6.01], [6.724, 8.22, 5.489], [3.222, 0.035, 11.858], [3.752, 5.524, 13.522], [7.877, 6.436, 7.123], [0.592, 8.653, 9.054], [2.326, 7.639, 14.473], [10.077, 9.801, 9.538], [9.033, 0.412, 10.034], [0.295, 7.365, 11.754], [7.032, 10.436, 15.498], [7.638, 0.006, 9.298], [4.31, 0.734, 16.153], [1.432, 0.375, 18.984], [3.407, 5.007, 6.99], [8.854, 4.558, 8.918], [0.21, 8.803, 12.511], [5.357, 8.448, 6.427], [8.562, 6.353, 14.366], [4.016, 9.436, 6.769], [6.089, 3.446, 13.655], [8.147, 7.855, 6.278], [7.968, 3.675, 6.659], [6.979, 1.038, 6.951], [7.304, 10.127, 7.772], [2.403, 1.413, 12.245], [6.264, 9.073, 12.955], [7.579, 1.384, 15.851], [4.506, 4.257, 7.905], [0.11, 7.644, 7.89], [5.345, 5.358, 8.819], [9.884, 10.364, 14.328], [3.329, 9.028, 8.218], [9.567, 7.525, 5.51], [6.842, 2.643, 7.287], [7.748, 3.393, 11.249], [7.011, 4.085, 16.887], [5.683, 9.676, 11.61], [10.225, 10.329, 12.707], [5.075, 3.752, 11.283], [8.543, 0.141, 18.921], [7.475, 8.079, 12.691], [2.324, 6.165, 13.682], [5.613, 10.161, 16.3], [2.891, 2.232, 13.517], [10.345, 3.686, 24.509], [3.34, 9.617, 18.971], [1.604, 5.612, 18.834], [10.343, 10.376, 22.984], [5.093, 9.258, 22.697], [6.817, 5.438, 20.803], [5.107, 6.92, 20.485], [5.093, 6.536, 22.497], [5.094, 4.006, 22.687], [6.841, 3.687, 24.507], [3.317, 0.239, 20.729], [8.593, 9.262, 22.691], [5.093, 1.644, 20.356], [6.843, 5.125, 22.978], [10.346, 6.492, 24.449], [10.341, 1.243, 24.461], [3.341, 2.786, 20.663], [1.592, 9.256, 22.692], [10.163, 2.752, 17.419], [5.194, 5.65, 18.878], [1.592, 7.784, 24.081], [3.335, 8.039, 20.478], [3.383, 4.304, 19.058], [8.594, 4.011, 22.695], [1.585, 5.225, 14.84], [3.376, 5.478, 20.765], [10.31, 7.983, 20.522], [6.876, 9.415, 19.249], [5.101, 1.285, 22.5], [8.593, 6.539, 22.495], [3.34, 8.932, 24.511], [7.076, 2.657, 20.093], [3.544, 5.348, 17.047], [3.255, 0.557, 17.394], [6.717, 4.227, 18.846], [1.593, 2.537, 24.086], [8.597, 6.696, 20.363], [5.092, 7.786, 24.084], [8.565, 5.206, 18.907], [8.594, 3.504, 14.607], [10.345, 5.123, 22.978], [3.344, 6.49, 24.453], [1.598, 6.534, 22.495], [10.341, 8.934, 24.508], [3.343, 10.371, 22.983], [10.305, 9.463, 19.089], [6.842, 6.493, 24.452], [6.844, 8.935, 24.51], [8.594, 1.291, 22.5], [1.623, 1.724, 20.466], [1.595, 4.004, 22.691], [10.349, 8.097, 16.028], [3.344, 3.684, 24.508], [3.344, 5.122, 22.978], [8.592, 7.789, 24.08], [5.095, 2.539, 24.082], [3.346, 1.242, 24.452], [8.651, 1.45, 20.456], [1.589, 1.284, 22.503], [8.537, 8.06, 18.664], [5.22, 0.159, 19.026], [6.843, 10.377, 22.985], [10.457, 4.325, 18.79], [10.312, 0.135, 20.854], [5.103, 8.307, 13.83], [8.594, 2.538, 24.086], [6.88, 0.192, 20.893], [10.236, 2.714, 20.223], [6.848, 1.244, 24.46], [10.291, 5.399, 16.943], [6.254, 6.835, 16.415], [1.579, 6.935, 20.389], [8.478, 6.779, 16.41], [1.807, 3.002, 18.689], [0.038, 10.477, 16.939], [6.783, 10.28, 13.923], [1.158, 1.611, 17.298], [3.473, 10.459, 14.945], [4.884, 2.195, 15.858], [10.369, 5.441, 20.754], [2.638, 2.456, 11.023], [1.768, 2.456, 15.913], [4.808, 6.788, 17.304], [5.162, 8.188, 18.728], [3.757, 8.703, 14.91], [0.005, 3.803, 15.401], [6.88, 7.998, 20.668], [3.702, 3.686, 14.684], [6.932, 5.554, 12.341], [4.978, 3.074, 18.821], [8.168, 9.352, 16.04], [1.548, 8.317, 18.641], [7.066, 3.067, 15.286], [1.593, 6.765, 16.652]]}, "structure_after_r2SCAN": {"cell_angstrom": [10.5, 10.5, 30.0], "elements": "O O O O O O Si Si O Si Si O Si Si O O O Si O O O O O Si O Si O O O O O O Si O O Si Si Si O Si O O O O Si O O O Si O O Si Si Si O Si O O O Si O Si O O O Si O O O Si O O O Hf O Hf O O Hf O O O O O Hf Hf O O O O O O Hf O Hf O O O O Hf O O O O O O Hf Hf Hf Hf O O Hf O O O Hf Hf O O O Hf O O O Hf Hf Hf O Hf O O O Hf Hf O O Hf O O O O O Hf Gd O O O Ti O O O O O Ti O Ti Gd O Gd O O O O Ti Gd", "tags": "0100101101011100000011111000011001011101100101010000111000100011111111112112211222121222121121121111222111121211222221222121222221211211121121111111111111111111111111", "positions_angstrom": [[6.141, 8.973, 7.784], [1.442, 6.248, 12.278], [9.391, 1.949, 9.544], [10.166, 5.298, 6.738], [0.936, 7.683, 10.28], [6.963, 2.756, 8.897], [8.296, 3.217, 9.675], [9.982, 9.709, 15.67], [1.742, 6.793, 5.966], [4.668, 10.337, 10.753], [8.683, 5.002, 7.344], [9.067, 0.207, 11.673], [8.216, 6.485, 12.773], [6.498, 4.018, 12.048], [5.403, 3.307, 6.939], [3.148, 7.397, 8.143], [1.824, 9.548, 8.467], [3.17, 6.574, 6.738], [3.683, 3.306, 8.917], [4.172, 9.455, 9.533], [5.033, 1.325, 10.262], [1.061, 0.643, 12.258], [9.44, 6.42, 11.696], [4.18, 2.726, 10.321], [3.769, 8.194, 16.321], [0.199, 6.823, 6.488], [8.494, 9.266, 7.06], [4.538, 7.1, 6.01], [6.724, 8.22, 5.489], [3.556, -0.029, 11.969], [3.909, 5.598, 13.392], [7.877, 6.436, 7.123], [0.592, 8.653, 9.054], [2.4, 7.737, 14.166], [10.077, 9.801, 9.538], [9.039, 0.412, 10.017], [0.324, 7.254, 11.68], [7.197, 10.45, 15.391], [7.638, 0.006, 9.298], [4.523, 0.76, 16.02], [1.634, 0.693, 18.888], [3.407, 5.007, 6.99], [8.854, 4.558, 8.918], [0.126, 8.627, 12.539], [5.357, 8.448, 6.427], [8.805, 6.214, 14.278], [4.016, 9.436, 6.769], [6.172, 3.446, 13.612], [8.147, 7.855, 6.278], [7.968, 3.675, 6.659], [6.979, 1.038, 6.951], [7.304, 10.127, 7.772], [2.554, 1.272, 12.204], [6.495, 9.046, 12.822], [7.741, 1.39, 15.778], [4.506, 4.257, 7.905], [0.11, 7.644, 7.89], [5.345, 5.358, 8.819], [10.061, 10.428, 14.242], [3.329, 9.028, 8.218], [9.567, 7.525, 5.51], [6.842, 2.643, 7.287], [7.78, 3.387, 11.232], [7.297, 4.206, 16.74], [5.952, 9.616, 11.445], [10.308, 10.213, 12.615], [5.088, 3.697, 11.308], [8.731, 0.484, 18.791], [7.718, 8.036, 12.703], [2.463, 6.206, 13.495], [5.822, 10.203, 16.261], [2.873, 2.18, 13.479], [10.548, 4.203, 24.327], [3.509, 9.962, 18.913], [1.798, 5.933, 18.688], [10.546, 10.894, 22.801], [5.296, 9.776, 22.514], [7.032, 5.886, 20.659], [5.304, 7.302, 20.287], [5.295, 7.054, 22.315], [5.297, 4.524, 22.505], [7.044, 4.204, 24.324], [3.516, 0.677, 20.608], [8.796, 9.779, 22.509], [5.315, 2.041, 20.17], [7.046, 5.642, 22.795], [10.548, 7.01, 24.267], [10.544, 1.76, 24.278], [3.563, 3.182, 20.499], [1.795, 9.774, 22.51], [10.306, 3.003, 17.369], [5.403, 5.969, 18.748], [1.795, 8.302, 23.898], [3.541, 8.431, 20.378], [3.582, 4.649, 18.905], [8.797, 4.529, 22.512], [1.766, 5.343, 14.734], [3.574, 5.896, 20.6], [10.522, 8.369, 20.35], [7.051, 9.799, 19.051], [5.304, 1.803, 22.317], [8.796, 7.056, 22.312], [3.543, 9.45, 24.329], [7.3, 3.06, 19.898], [3.764, 5.54, 16.958], [3.415, 0.628, 17.219], [6.92, 4.562, 18.62], [1.796, 3.055, 23.903], [8.793, 7.093, 20.172], [5.295, 8.303, 23.901], [8.745, 5.6, 18.71], [8.715, 3.35, 14.39], [10.548, 5.64, 22.795], [3.546, 7.007, 24.27], [1.8, 7.051, 22.312], [10.544, 9.451, 24.326], [3.546, 10.888, 22.8], [10.5, 9.816, 18.927], [7.045, 7.01, 24.27], [7.046, 9.452, 24.327], [8.797, 1.808, 22.318], [1.832, 2.128, 20.284], [1.798, 4.522, 22.508], [10.551, 8.22, 15.94], [3.547, 4.201, 24.326], [3.547, 5.64, 22.796], [8.795, 8.306, 23.897], [5.298, 3.056, 23.9], [3.548, 1.759, 24.27], [8.862, 1.837, 20.265], [1.792, 1.802, 22.32], [8.727, 8.419, 18.546], [5.384, 0.503, 18.912], [7.046, 10.894, 22.802], [10.653, 4.627, 18.618], [10.502, 0.559, 20.7], [5.296, 8.267, 13.631], [8.796, 3.056, 23.904], [7.076, 0.631, 20.717], [10.442, 3.111, 20.112], [7.05, 1.761, 24.278], [10.506, 5.572, 16.804], [6.461, 6.948, 16.283], [1.78, 7.31, 20.19], [8.672, 6.887, 16.288], [2.014, 3.348, 18.548], [0.159, 10.608, 16.869], [6.932, 10.267, 13.824], [1.342, 1.836, 17.163], [3.731, 10.541, 14.779], [5.083, 2.23, 15.757], [10.55, 5.873, 20.6], [2.749, 2.285, 10.969], [1.931, 2.729, 15.789], [4.984, 7.036, 17.127], [5.282, 8.511, 18.526], [3.863, 8.774, 14.531], [0.066, 3.968, 15.221], [7.037, 8.428, 20.472], [3.839, 3.691, 14.521], [6.972, 5.551, 12.349], [5.182, 3.422, 18.65], [8.344, 9.378, 15.924], [1.794, 8.653, 18.52], [7.206, 3.064, 15.174], [1.814, 6.922, 16.416]]}, "run_times": ["melt and quench of 2 cells with the learned potential PET-MAD, 64 runs (166 atoms): 3,699 to 5,642 s each on 4 vCPUs (AMD EPYC).", "r²SCAN relaxation in VASP, 128 runs (166 atoms): 1,316 to 18,866 s each on 16 vCPUs (AMD EPYC, Intel Xeon).", "HSE06 single point in VASP, 4 runs (166 atoms): 1,279 to 2,992 s each on 16 vCPUs (AMD EPYC, Intel Xeon)."]}